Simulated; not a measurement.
{"formula": "TaNb2Ge6", "space_group": "C222", "property": "relaxed structure and formation energy", "method": {"name": "r²SCAN", "program": "dft", "known_error": "On alloys and other crystals with few anions or none in our tests, it missed measured formation enthalpies by 0.05 eV per atom and volumes by 1.5% on average. Its competing phases and elements may have used any of our builds. Put on one zero, their energies agreed within 0.13 meV per atom in nine of ten, but about one magnetic run in fifty ended in another state."}, "notes": ["A learned potential took the relaxation's first steps, and DFT finished it. No distortion of lower symmetry was looked for, except any that an order of spins or orbitals brings, so the crystal may be unstable against one.", "The values with spin–orbit coupling rest on a further run, with no atom moved. All the others leave it out.", "The hull is built from a list of measured and predicted phases of these elements, in the same method. Most of those were relaxed by a learned potential and then loosely by DFT, which in a few left the potential's cell as it was.", "In our tests the cohesive energies of 22 transition metals missed by 0.4 eV per atom on average, and a compound carries its elements' errors in proportion.", "The states at the Fermi level are averaged over about 0.1 eV.", "A label such as Ge1 counts that element's sites, in the structure's order.", "The formation energy is relative to bcc Ta, bcc Nb and diamond Ge.", "Our list of phases has no other structure of this formula, so none was compared."], "structure": {"cell": {"a": 4.975, "b": 8.614, "c": 6.769}, "sites": [["Ta", "2a", 0, 0, 0], ["Nb", "4k", 0.25, 0.25, 0.6678], ["Ge", "4g", 0, 0.3367, 0], ["Ge", "8l", 0.2449, 0.4178, 0.3334]], "relaxed_in": "r²SCAN", "before_relaxation": {"source": "a calculated one from the Alexandria database", "space_group": "C222", "cell": {"a": 5.007, "b": 8.671, "c": 6.83}, "sites": [["Ta", "2a", 0, 0, 0], ["Nb", "4k", 0.25, 0.25, 0.6678], ["Ge", "4g", 0, 0.3362, 0], ["Ge", "8l", 0.2465, 0.4173, 0.3336]]}}, "values": {"formation_energy_eV_per_atom": -0.285, "energy_above_hull_meV_per_atom": 8, "cohesive_energy_eV_per_atom": 5.18, "band_gap_eV": 0.0, "states_at_fermi_level_per_eV_per_atom": 0.45, "unenhanced_sommerfeld_coefficient_mJ_per_K2_per_mol_of_atoms": 1.05, "density_g_per_cm3": 9.19, "volume_Å3_per_atom": 16.12, "magnetic_order": "none", "formation_energy_with_spin_orbit_eV_per_atom": -0.285, "band_gap_with_spin_orbit_eV": 0.0, "states_at_fermi_level_with_spin_orbit_per_eV_per_atom": 0.43, "dimensions_of_bonding": 3, "is_polar": false, "nearest_neighbours_Å": {"Ge–Ge": 2.66, "Nb–Ge": 2.68, "Ta–Ge": 2.68}, "neighbours": {"Ta": "10 Ge (4 at 2.68, 4 at 2.86 and 2 at 2.90 Å) and 4 Nb at 3.35 Å", "Nb": "10 Ge at 2.68 to 2.90 Å, 2 Ta at 3.35 Å and 2 Nb at 3.37 Å", "Ge1": "5 Ge (2 at 2.66, 1 at 2.81 and 2 at 2.90 Å), 2 Nb at 2.68 Å and 3 Ta (2 at 2.86 and 1 at 2.90 Å)", "Ge2": "5 Ge at 2.66 to 2.91 Å, 1 Ta at 2.68 Å and 4 Nb (1 at 2.69, 2 at 2.86 and 1 at 2.90 Å)"}, "lowest_mixture_of_other_formulas": [{"formula": "NbGe2", "space_group": "P6_222", "share_of_atoms": 0.667, "formation_energy_eV_per_atom": -0.329, "structure_is_from": "the Materials Project"}, {"formula": "Ta5Ge3", "space_group": "I4/mcm", "share_of_atoms": 0.178, "formation_energy_eV_per_atom": -0.418, "structure_is_from": "our own calculations"}, {"formula": "Ge", "share_of_atoms": 0.156}], "energy_above_that_mixture_meV_per_atom": 8}, "notes_on_the_results": {"notes": ["The relaxed crystal is itself among the listed phases, one from Alexandria.", "No lower state came from starting with parallel or opposed spins."]}, "run_times": {"relaxation_and_ground_state": ["The learned potential PET-MAD, first guess at the structure, which DFT may not use (9 atoms): 16 s on 4 vCPUs (AMD EPYC).", "r²SCAN single point, 8 runs (9 atoms): from 12 s (60 k-points, spin-polarised) to 36 s (600 k-points) on 4 vCPUs (AMD EPYC), summing to 2.6 min.", "r²SCAN single point, 5 runs (spin-polarised, light settings): from 11 s (9 atoms, 240 k-points) to 23 s (18 atoms, 120 k-points) on 16 vCPUs (AMD EPYC), summing to 94 s.", "r²SCAN relaxation, 2 runs (9 atoms): 12 s (288 k-points, 5 steps) and 12 s (600 k-points, 4 steps) on 16 vCPUs (AMD EPYC).", "r²SCAN single point with band energies (9 atoms, 320 k-points, bands at 254 k-points): 16 s on 16 vCPUs (AMD EPYC).", "r²SCAN single point with density of states (9 atoms, 180 k-points, 1,440-point k-mesh for the density of states): 16 s on 16 vCPUs (AMD EPYC).", "r²SCAN+SOC single point with density of states (9 atoms, 180 k-points, 1,440-point k-mesh for the density of states): 40 s on 16 vCPUs (AMD EPYC).", "Together these used 62 vCPU-minutes."]}}